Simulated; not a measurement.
{"formula": "Ba3Ga2Ge4O14", "space_group": "P321", "property": "refractive index and optical absorption", "method": {"name": "r²SCAN by independent particles, moved to HSE06's gap, without excitons, local fields, phonons or spin–orbit coupling", "program": "dft", "known_error": "In our tests on 54 crystals with direct gaps over 1.2 eV, it missed the refractive index measured below the gap by 3% on average, while Abbe numbers were about a quarter too high, and absorption near the edge was often only half the measured."}, "notes": ["The remaining notes are on the crystal's structure and ground state.", "The gap in r²SCAN is typically 20 to 30% too narrow, by our tests."], "values": {"refractive_index_at_long_wavelengths": 1.8, "electronic_permittivity": 3.25, "refractive_index_at_589_nm": 1.83, "refractive_index_at_589_nm_by_polarisation": {"across c": 1.82, "along c": 1.84}, "birefringence_at_long_wavelengths": 0.014, "birefringence_at_589_nm": 0.014, "abbe_number": 47, "onset_of_direct_absorption_at_1_per_μm_eV": 4.83, "onset_above_band_gap_eV": 0.55, "onset_of_direct_absorption_at_10_per_μm_eV": 5.95, "direct_absorption_at_589_nm_per_μm": 0, "efficiency_of_an_ideal_solar_cell_0.5_μm_thick_by_direct_absorption_percent": 0.0}, "structure": {"cell": {"a": 8.617, "c": 5.009}, "sites": [["Ba", "3e", 0.4278, 0, 0], ["Ga", "2d", "1/3", "2/3", 0.5015], ["Ge", "1a", 0, 0, 0], ["Ge", "3f", 0.7559, 0, 0.5], ["O", "2d", "1/3", "2/3", 0.8537], ["O", "6g", 0.0975, 0.2042, 0.7706], ["O", "6g", 0.1649, 0.7177, 0.3532]], "relaxed_in": "r²SCAN", "starting_structure": "a calculated one from the Open Quantum Materials Database"}, "ground_state": {"method": "r²SCAN", "program": "dft", "energy_above_hull_meV_per_atom": 14, "magnetic_order": "none"}, "notes_on_the_results": {"notes": ["Every transition is moved up by 1.10 eV, which makes the least direct gap 4.37 eV, as in HSE06. The band gap in HSE06 is 4.28 eV, and without phonons nothing is absorbed between the two.", "The transition across r²SCAN's least direct gap, at Γ, is weak: its Kane energy 2|p|²/m is 0.67 eV, as a mean over polarisations (1.0 across c and 0.00 along c). That is summed over the 2 transitions within about 0.03 eV of the lowest. The first transition at that point whose mean Kane energy is 1 eV or more lies 0.74 eV higher.", "Direct absorption that is under 1 per μm, but can still matter in a thick piece, begins at the least direct gap of 4.37 eV.", "Some polarisation reaches 1 per μm at 4.51 eV, and at 5.12 eV all of them do, a spread of 0.61 eV. By axis, it is first reached at 4.51 eV across c and 5.12 eV along c.", "Up to 11 eV, the mean ε₂, smoothed, has a peak of 3.1 at 9.1 eV.", "The onsets share the error of HSE06's gap. In our tests on crystals other than halides to which it gave 4 to 6 eV, HSE06 missed 14 measured band gaps by 0.4 eV on average, nearly always too narrow, and 28 edges of absorption by as much, either way."]}, "run_times": {"this_property": ["HSE06 single point with band energies (23 atoms, 36 k-points, bands at 3 k-points): 53 s on 16 vCPUs (AMD EPYC).", "r²SCAN single point with independent-particle optics, 2 runs (23 atoms, 72 k-points): 45 s (1 k-point for the optics, 52 empty bands) and 50 min (84 empty bands) on 4 vCPUs (AMD EPYC).", "Together these used 3.6 vCPU-hours."]}}